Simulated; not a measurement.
{"material": "amorphous Si₈₁Y₁₃La₆ oxide", "nominal_atomic_percent": {"La": 2.07, "O": 65.58, "Si": 27.88, "Y": 4.48}, "how_its_cells_were_made": "The learned potential PET-MAD-S 1.6 cooled 6 melts of about 99 atoms (starting temperature 3800 to 4300 K) at 84 to 96 K/ps, with its pressure corrected to DFT's, to 45% of their starting temperature, and then to 300 K in a few ps. VASP, in r²SCAN+rVV10 without spin, then relaxed each glass's atoms and volume at 0 K. Springs kept the hot anions from pairing. So fast a quench leaves more disorder than a real glass has, and the composition may really crystallise or unmix.", "cell": "Number 1 of 6. One cell's values scatter about the glass's.", "atoms_in_the_cell": {"La": 2, "O": 65, "Si": 28, "Y": 4}, "structure": {"method": "A learned potential's quench, last relaxed in r²SCAN+rVV10 by our DFT code.", "cubic_cell_side_angstrom": 11.104, "positions_angstrom": {"La": [[6.58, 5.04, 0.79], [1.13, 5.34, 1.11]], "O": [[4.92, 1.17, 7.45], [10.66, 4.86, 10.65], [3.98, 4.82, 8.49], [4.1, 8.15, 10.32], [3.12, 7.86, 1.6], [10.68, 7.98, 10.55], [9.25, 8.17, 3.69], [3.62, 7.4, 7.75], [8.37, 6.98, 1.5], [2.26, 10.73, 2.62], [1.16, 4.42, 3.95], [8.05, 4.84, 6.3], [10.63, 6.44, 8.46], [2.64, 10.19, 0.12], [7.09, 1.19, 6.04], [0.34, 4.01, 8.22], [1.09, 1.19, 0.81], [10.33, 9.14, 5.83], [5.38, 9.87, 6.23], [0.52, 0.22, 6.49], [9.23, 0.57, 5.06], [5.7, 0.01, 3.38], [6.0, 8.08, 8.48], [0.26, 1.66, 9.39], [10.97, 9.14, 8.24], [1.49, 8.54, 4.05], [2.75, 5.69, 10.69], [6.63, 3.17, 7.7], [0.14, 1.88, 3.96], [7.02, 8.51, 10.91], [9.2, 10.95, 7.47], [8.34, 5.7, 3.74], [4.8, 8.43, 3.61], [10.06, 6.51, 5.52], [10.4, 3.53, 2.21], [9.69, 1.87, 0.25], [4.84, 9.73, 1.29], [4.49, 3.74, 11.04], [2.67, 3.67, 1.98], [2.04, 2.05, 7.56], [10.87, 10.49, 3.39], [7.89, 7.94, 5.94], [3.68, 1.37, 1.05], [8.88, 4.4, 8.76], [5.32, 6.38, 2.03], [2.54, 5.42, 6.24], [2.97, 10.91, 6.36], [10.75, 10.6, 10.64], [10.78, 6.33, 2.73], [3.19, 6.17, 3.62], [5.1, 5.88, 6.25], [7.76, 3.16, 1.71], [9.02, 1.27, 2.71], [4.11, 9.96, 8.5], [0.6, 8.98, 1.55], [6.98, 6.09, 9.96], [2.29, 3.24, 9.85], [5.1, 3.11, 2.47], [9.88, 3.89, 4.8], [5.35, 2.82, 5.27], [2.41, 2.02, 5.07], [9.15, 9.44, 1.08], [8.6, 8.04, 8.89], [9.07, 2.45, 7.07], [7.01, 9.05, 2.45]], "Si": [[1.96, 1.06, 6.27], [1.23, 2.76, 8.72], [10.15, 0.72, 3.78], [4.39, 10.75, 7.09], [4.1, 7.14, 2.72], [3.94, 2.95, 1.33], [9.31, 8.04, 5.3], [7.18, 7.61, 9.54], [1.09, 9.63, 2.98], [11.0, 1.07, 10.82], [3.39, 4.45, 9.95], [9.27, 6.77, 2.86], [7.84, 8.53, 1.18], [10.41, 4.93, 9.09], [3.8, 5.82, 7.19], [8.15, 3.74, 7.51], [9.06, 5.23, 5.13], [11.02, 3.46, 3.74], [8.66, 1.01, 6.49], [5.89, 2.16, 6.65], [4.41, 8.4, 8.77], [3.64, 8.97, 0.52], [10.6, 10.18, 7.04], [5.55, 9.67, 2.74], [2.44, 0.34, 1.16], [10.61, 9.27, 0.43], [9.22, 2.52, 1.64], [10.21, 7.91, 8.99]], "Y": [[1.29, 6.54, 4.75], [5.81, 7.87, 5.83], [6.56, 1.88, 3.54], [3.35, 3.8, 4.34]]}}, "density": {"method": "The volume that VASP's r²SCAN+rVV10 gave after the learned potential's quench.", "known_error": "It was 4% from the measured density (root mean square) in 45 oxide glasses and dense films.", "g_per_cm3": 2.98}, "thermal_conductivity": {"method": "Calculated by the harmonic theory of Allen and Feldman, in r²SCAN+rVV10 without spin, by our plane-wave PAW DFT code. That relaxed the cell's atoms again at its volume, to 0.003 eV/Å, and found its force constants by perturbation theory, at 500 eV and Γ. They were interpolated to 4×4×4 wavevectors, with the long-ranged forces of the Born charges. A mode's diffusivity sums its couplings to the others by the heat flux, and we gave that sum's delta function a Gaussian's standard deviation of 1.5 meV, which is four spacings of the lower half of the modes. The modes have Bose–Einstein statistics, and the structure is frozen at every temperature. Anharmonicity, the long free paths of sound waves, any electrons' heat and a film's interfaces are left out.", "known_error": "It usually reads low, and it failed its check on films. For about 55 bulk oxide glasses at room temperature, it gave a median 0.8 of the measured value, and 0.65 to 1.1 for eight in ten. About a quarter of those were measured as diffusivities, which we multiplied by our own heat capacities. For 19 oxide and nitride films the median was 0.8 too, but that range was 0.5 to 1.6, and it predicted the changes between one laboratory's films no better than assuming none. In–Zn and In–Ga–Zn oxides read 0.45 to 0.75, and no oxide of Hf or Zr could be checked. Other temperatures are nearly unchecked, and the cold values can be much lower still, as Si₃N₄'s was at 100 K.", "at_300_k_w_per_m_k": 0.742, "along_x_y_and_z_at_300_k_w_per_m_k": [0.686, 0.875, 0.664], "by_temperature_w_per_m_k": {"100 K": 0.388, "150 K": 0.522, "200 K": 0.617, "250 K": 0.687, "300 K": 0.742, "400 K": 0.818, "500 K": 0.868, "600 K": 0.9}}, "dielectric_response": {"method": "Perturbation theory in r²SCAN+rVV10 by our DFT code, on a shifted 2×2×2 mesh, with the ions' part from the harmonic modes at Γ. One soft mode can dominate that part in a cell.", "known_error": "These weren't themselves checked against measurements. In 356 oxide cells both constants were a median 2% above those of a method in VASP, whose static constant erred by about 25% against measured oxides. That one was 1.6 to 1.8 times too high for five of nine films with much La or Zr, and only 0.4 to 0.6 of the four highest measured constants, those of Nb₂O₅, SrTa₂O₆, LaLuO₃ and a bismuth borate.", "electronic_dielectric_constant": 2.53, "static_dielectric_constant": 6.32, "mean_born_charges_e": {"La": 3.84, "O": -1.73, "Si": 3.24, "Y": 3.55}}, "run_times": ["r²SCAN+rVV10 relaxation, perturbation theory with a field and Allen–Feldman sums in our DFT code (99 atoms): 487 s on 16 vCPUs (AMD EPYC)."]}